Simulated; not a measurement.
{"formula": "AgSeO4", "space_group": "P-1", "property": "Bader charges", "method": {"name": "r²SCAN, with Bader's analysis of the density", "program": "our DFT code", "known_error": "In our tests on over 100 crystals, our DFT code's and VASP's mean charges of an element differed by 0.01 e in the median, and by about 0.3 e at most, in perchlorates, where our DFT code's match a calculation with all the electrons."}, "notes": ["A Bader charge is not an oxidation state: in a salt it's usually smaller, and in an alloy it also counts how the atoms share the space.", "Our own script averages the atoms' charges, and gives any maximum of the density on a bond between two like atoms of a non-metal or metalloid to those atoms.", "The remaining notes are on the crystal's structure and ground state.", "r²SCAN can choose the wrong magnetic order, or give one to a crystal that really has none."], "caution": "The crystal's structure or ground state is in some doubt; see the notes after the results.", "values": {"mean_charges_e": {"Ag": 1.13, "Se": 2.93, "O": -1.01}, "mean_basin_volumes_Å3": {"Ag": 18.3, "Se": 8.4, "O": 15.7}}, "structure": {"cell": {"a": 4.879, "b": 4.984, "c": 8.194, "alpha": 74.89, "beta": 84.92, "gamma": 72.32}, "sites": [["Ag", "1a", 0, 0, 0], ["Ag", "1f", 0.5, 0, 0.5], ["Se", "2i", 0.0767, 0.6049, 0.7375], ["O", "2i", 0.1058, 0.2561, 0.7619], ["O", "2i", 0.2216, 0.6353, 0.9046], ["O", "2i", 0.2624, 0.1909, 0.2704], ["O", "2i", 0.2524, 0.6929, 0.5603]], "relaxed_in": "r²SCAN", "starting_structure": "a calculated one from the Open Quantum Materials Database"}, "ground_state": {"method": "r²SCAN", "program": "our DFT code", "energy_above_hull_meV_per_atom": 28, "magnetic_order": "antiferromagnetic"}, "notes_on_the_results": {"notes": ["The basins leave out 2% of the cell, where the density is under 0.001 electrons per bohr³.", "The remaining notes are on the crystal's structure and ground state.", "Another structure of this formula, one built by analogy with a form of CuSeO₄, in space group Pnma, lies 8 meV per atom below the crystal.", "Without a U, the gap in r²SCAN of a compound with moments on an open d shell can be several times too narrow."]}, "run_times": {"this_property": ["Our DFT code, r²SCAN single point with Bader charges (24 atoms, 112 k-points, spin-polarised): 47 s on 16 vCPUs (AMD EPYC)."]}}